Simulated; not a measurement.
{"formula": "Ti2Co4GaGe", "space_group": "R-3m", "property": "plasma frequency and Fermi velocity", "method": {"name": "r²SCAN", "program": "The DFT code and BoltzTraP2 26.3.1", "known_error": "In our tests on 28 metals, its plasma frequencies missed the measured ones by 13% in the median and were mostly too high, most of all in the magnets Fe and FeSn, at 1.7 and 2.6 times the measured."}, "notes": ["BoltzTraP2 interpolated the bands from 1513 irreducible k-points. The sums over the Fermi surface are at 300 K, without spin–orbit coupling. The plasma frequency is Drude's, unscreened. All electrons are taken to have one mean free path λ, which isn't calculated. Correlations that make electrons heavier are left out.", "These are the figures of the magnetic order that is given, and can change much with that order.", "The remaining notes are on the crystal's structure and ground state.", "r²SCAN puts the magnetic metals Cr, Fe and Co too low in energy beside many of their compounds, so one that has been made can seem unstable, most of all where that element is among its competing phases.", "r²SCAN can give a metal moments that are too large, or that the real one lacks, and can choose the wrong order."], "values": {"plasma_frequency_eV": 2.72, "rms_fermi_velocity_1e5_m_per_s": 3.2, "resistivity_times_mean_free_path_1e-16_ohm_m2": 23.5, "lowest_plasma_frequency_eV": 2.72, "highest_plasma_frequency_eV": 2.73, "resistivity_times_mean_free_path_along_best_axis_1e-16_ohm_m2": 23.2, "resistivity_times_mean_free_path_along_worst_axis_1e-16_ohm_m2": 23.7, "spin_polarisation_of_current_percent": 100}, "structure": {"cell": {"a": 4.1, "c": 20.082}, "sites": [["Ti", "6c", 0, 0, 0.2507], ["Co", "6c", 0, 0, 0.1258], ["Co", "6c", 0, 0, 0.3759], ["Ga", "3a", 0, 0, 0], ["Ge", "3b", 0, 0, 0.5]], "relaxed_in": "r²SCAN", "starting_structure": "a guess, made by putting other elements into another crystal's structure, and relaxing or resizing it with learned potentials"}, "ground_state": {"method": "r²SCAN", "program": "dft", "energy_above_hull_meV_per_atom": 4, "magnetic_order": "ferromagnetic"}, "notes_on_the_results": {"notes": ["The plasma frequency is 2.72 eV in the ab plane and 2.73 along c, with a root mean square of 2.72.", "The resistivity times λ is 23.7 × 10⁻¹⁶ Ω m² in the ab plane and 23.2 along c, with a harmonic mean of 23.5.", "The mean plasma frequency is 2.72 eV for the majority spin and 0.02 eV for the minority spin, which add in squares. In these sums the two spins have 0.34 and 0.00 states per eV and atom. With one relaxation time, the current's spin polarisation is 100%, in favour of the majority spin."]}, "run_times": {"this_property": ["r²SCAN single point with band energies, 9 runs (8 atoms, 864 k-points, spin-polarised): from 15 s (bands at 213 k-points) to 26 s (bands at 320 k-points) on 16 vCPUs (AMD EPYC), summing to 3.0 min.", "BoltzTraP2, band interpolation and Boltzmann transport, 4 runs (8 atoms, 9 bands): from 6 s (98 irreducible k-points) to 18 s (1,513 irreducible k-points) on 4 vCPUs (AMD EPYC), summing to 36 s.", "Together these used 50 vCPU-minutes."]}}